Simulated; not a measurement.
{"subject": "A step of wet etching: the Si–O bond of Si(CH₃)(OH)₂–OSiH₃, attacked in water by H₂PO₄⁻, with 3 further water molecules", "context": "The cluster is a free molecule that stands for one site of a low-k organosilicate, with no lattice to hold it. The etchant is met in hot phosphoric acid. Clusters and etchants are crossed systematically, so this needn't be a workable etch, and one step's rate isn't a film's etch rate.", "cluster_smiles": "C[Si:1](O)(O)[O:2][SiH3]", "etchant_smiles": "[O-:3]P(O)(O)=O", "numbered_atoms": "1 is the centre, 2 leaves it, and 3 or an atom like it attacks. Protons on N, O, S and halogens are free to move, so the names are of the starting forms.", "total_charge": -1, "method": {"search": "A learned potential (OrbMol-v2), with a correction for the solvent that we fitted to DFT, searched at random for the complexes, intermediates and saddles, with protons passing directly or by way of the other molecules. It kept only paths on which the named etchant breaks the named bond, though a water may bind the centre too, and which leave the cluster's other bonds whole. So an attack by another of the molecules, on another bond or on a capping group may be faster. Most of that search ran on a quicker network that we taught to copy the potential, which then refined the lowest. All structures are closed shells, so no path by way of radicals, or of the solid's own electrons and holes, was searched.", "structures_and_vibrations": "B3LYP-D4 in PySCF, in a C-PCM continuum of water with SMD's radii (but at least 2 Å for metals), then converged the lowest candidates, followed each saddle downhill to both its ends by relaxations in short steps, and gave the vibrations, by differences of its forces. Its basis is def2-SVP on H to F, and def2-TZVP on heavier atoms without the main groups' f functions, with diffuse functions on N, chalcogens and halogens. Every structure, vibration and energy here is from DFT or beyond. ", "energies": "Final energies are single points by PySCF, in the def2-TZVPD basis with density fitting, in SMD's continuum of water at 25 °C, with SMD18's radii for Br and I and at least 2 Å for each metal. Elements past Kr have def2's scalar-relativistic core potentials, and there is no other relativity, no spin–orbit coupling and no counterpoise correction. The second continuum is C-PCM, with 1.2 times the van der Waals radii (1.32 Å for H, and at least 2.4 Å for metals) and no surface tensions. The values in a vacuum are on the same structures. There most ions with two or more negative charges don't bind their last electrons, which only the basis holds in. CCSD(T) is a composite estimate of its basis limit in a vacuum, with ωB97M-V's solvation energy added: Hartree–Fock in quadruple zeta, MP2's correlation extrapolated from triple and quadruple zeta (both by PySCF), and Psi4's DLPNO-CCSD(T) less its local MP2 in triple zeta, with its normal cut-offs, but for a tight one on pairs and looser ones on triples. The bases are jun-cc-pV(n+d)Z for H, B to F and Al to Cl, cc-pwCVnZ for the d block, and aug-cc-pwCVnZ less its highest diffuse shell for the heavier p block, with core potentials from Cu on. The d block's outer cores and the heavier p block's d shells are correlated, and other cores are frozen. On 14 small reactions of ours, the local approximation was 0.014 eV (0.6% of their mean size) from canonical CCSD(T) on average, and at most 0.04 eV (3%), and bound every complex a little too weakly.", "charges_and_bond_orders": "Charges, Wiberg's bond orders (both in intrinsic atomic orbitals) and frontier levels are ωB97M-V's in SMD. Atoms are numbered by their lines in that point's own structure, and angles are in degrees.", "free_energies": "A free energy adds to each method's energy the zero-point and thermal terms of a rigid rotor and harmonic oscillator, with Grimme's free-rotor entropy for soft modes, at 1 mol/L. Each state is the lowest arrangement that was found for it, with no symmetry number or entropy of conformers, so values are for one bond. Changes of conformer and of hydrogen bonds, the moves of protons away from an intermediate's centre or within the reactants' and products' complexes, and a metal's uptake of water are all taken to be fast.", "barriers_and_rates": "The barrier is the largest rise in free energy along the path, from the separate reactants, their complex, or any intermediate that is reached before that rise's top. B3LYP-D4, with estimated thermal terms, judges which minima off the path are so reached. But where such a minimum seemed deep enough to raise the barrier, and its way in lay within about 30 kJ/mol of that top, ωB97M-V at 25 °C settles it for all methods. Every method's barrier is along the path that is lowest by ωB97M-V, which needn't be its own lowest. Rates are Eyring's, with no tunnelling or recrossing. The continuum is that of pure water at 25 °C at every temperature, which is a rough stand-in for a hot or concentrated bath, and its own entropy is counted in the energy. Bringing molecules together costs a gas's entropy here, so a barrier from the separate reactants probably grows too fast with temperature, by roughly 15 kJ/mol in 100 K, and these rates give no reliable activation energy."}, "known_errors": "These calculations missed their check against measurements, in every method. On 31 measured rates of molecules in water, ωB97M-V's barriers are 13 kJ/mol (17%) off on average, which is over a hundredfold in rate. It orders 49 of 53 clearly different pairs of molecules' rates rightly, but its differences are about as far off as the measured ones are large. Against 19 etch rates of Si, Ge and their compounds, each taken as one site's barrier, it's 27 kJ/mol (30%) off, and orders only 16 of 21 clear pairs rightly, so it doesn't predict selectivities. Its 22 activation energies are 30 kJ/mol (51%) too low on average. No molecule tested an oxidation, fluoride's attack on Si, or any bond of Si or Ge but Si–O, and nothing tested HfO₂, ZrO₂, a low-k film or any III–V compound but AlN. For Si–O bonds, ωB97M-V's barriers are 13 kJ/mol (19%) too high on average for four methylsiloxanes with H₃O⁺ and OH⁻, but 30 (30%) too low against six etch rates of silica. In our own tests, three new searches in place of the one, with an earlier and less thorough way of following them up, moved 102 barriers by 4 kJ/mol (6%) on average, 13 of them by over 10, and by at most 26. Converging and vibrating the structures again in a triple-zeta basis on every atom moved 21 smaller cases' barriers by 1.2 kJ/mol (1.4%) on average, and by at most 4. The forces leave out the grid's response. Adding it, on a finer grid, moved 34 structures' free energies by 0.3 kJ/mol on average (0.4% of a typical barrier), and by at most 3.", "separate_reactants": {"about": "The zero of every level is the cluster alone at 1 mol/L, and the etchant together with its waters at 1 mol/L, each in the continuum.", "cluster": {"centre": "Si2", "centre's_charge": 1.86, "centre's_neighbours": [{"atoms": "Si2–O5", "group": "O(Si), which leaves", "length_ang": 1.635, "bond_order": 0.72, "charge": -1.02, "hydrogen_bonds_accepted": 0}, {"atoms": "Si2–C1", "group": "CH₃", "length_ang": 1.839, "bond_order": 0.8, "charge": -0.94, "angle_from_the_leaving_atom": 112}, {"atoms": "Si2–O3", "group": "OH", "length_ang": 1.648, "bond_order": 0.75, "charge": -0.91, "hydrogen_bonds_accepted": 0, "angle_from_the_leaving_atom": 110}, {"atoms": "Si2–O4", "group": "OH", "length_ang": 1.653, "bond_order": 0.74, "charge": -0.92, "hydrogen_bonds_accepted": 0, "angle_from_the_leaving_atom": 104}], "highest_filled_eV": -10.98, "lowest_empty_eV": 0.73}, "etchant_with_its_waters": {"molecules": "H₂PO₄⁻ + 3 H₂O", "highest_filled_eV": -10.132}}, "mechanism": "associative: the centre takes a new group, and the bond breaks afterwards", "lowest_path_found": [{"point": "the reactants' complex", "molecules": "Si₂CH₈O₃ + H₂PO₄⁻ + 3 H₂O", "free_energy_at_25_C_kJ_per_mol": {"ωB97M-V": 5.2, "PBE0-D3(BJ)": -2.3, "r²SCAN-D4": -3.1, "LC-ωPBE-D3(BJ)": 3.1, "ωB97M-V in C-PCM": 0.0}, "energy_without_thermal_terms_by_ωB97M-V_kJ_per_mol": -55.4, "centre": "Si2", "centre's_charge": 1.83, "centre's_neighbours": [{"atoms": "Si2–O5", "group": "O(Si), which leaves", "length_ang": 1.64, "bond_order": 0.71, "charge": -1.02, "hydrogen_bonds_accepted": 0}, {"atoms": "Si2–C1", "group": "CH₃", "length_ang": 1.841, "bond_order": 0.81, "charge": -0.94, "angle_from_the_leaving_atom": 110}, {"atoms": "Si2–O3", "group": "OH", "length_ang": 1.638, "bond_order": 0.79, "charge": -0.94, "hydrogen_bonds_accepted": 0, "angle_from_the_leaving_atom": 111}, {"atoms": "Si2–O4", "group": "OH", "length_ang": 1.657, "bond_order": 0.72, "charge": -0.91, "hydrogen_bonds_accepted": 1, "angle_from_the_leaving_atom": 104}]}, {"point": "saddle 1", "what": "Between the two ends of its descents, Si2–O11 forms.", "unstable_mode_per_cm": "88i", "that_mode_mostly_changes": ["Si2–O11"], "free_energy_at_25_C_kJ_per_mol": {"ωB97M-V": 55.5, "PBE0-D3(BJ)": 58.0, "r²SCAN-D4": 55.7, "LC-ωPBE-D3(BJ)": 57.2, "ωB97M-V in C-PCM": 48.4}, "energy_without_thermal_terms_by_ωB97M-V_kJ_per_mol": -4.5, "centre": "Si2", "centre's_charge": 1.79, "centre's_neighbours": [{"atoms": "Si2–O5", "group": "O(Si), which leaves", "length_ang": 1.699, "bond_order": 0.63, "charge": -1.03, "hydrogen_bonds_accepted": 0}, {"atoms": "Si2–C1", "group": "CH₃", "length_ang": 1.858, "bond_order": 0.8, "charge": -0.91, "angle_from_the_leaving_atom": 103}, {"atoms": "Si2–O3", "group": "OH", "length_ang": 1.678, "bond_order": 0.7, "charge": -0.87, "hydrogen_bonds_accepted": 1, "angle_from_the_leaving_atom": 96}, {"atoms": "Si2–O4", "group": "OH", "length_ang": 1.679, "bond_order": 0.69, "charge": -0.86, "hydrogen_bonds_accepted": 1, "angle_from_the_leaving_atom": 97}, {"atoms": "Si2–O11", "group": "O(P)", "length_ang": 2.215, "bond_order": 0.24, "charge": -1.0, "hydrogen_bonds_accepted": 1, "angle_from_the_leaving_atom": 175}]}, {"point": "intermediate 1", "what": "an adduct", "molecules": "Si₂CH₁₀PO₇⁻ + 3 H₂O", "free_energy_at_25_C_kJ_per_mol": {"ωB97M-V": 52.6, "PBE0-D3(BJ)": 51.5, "r²SCAN-D4": 48.7, "LC-ωPBE-D3(BJ)": 50.7, "ωB97M-V in C-PCM": 47.1}, "energy_without_thermal_terms_by_ωB97M-V_kJ_per_mol": -13.5, "centre": "Si2", "centre's_charge": 1.76, "centre's_neighbours": [{"atoms": "Si2–O5", "group": "O(Si), which leaves", "length_ang": 1.801, "bond_order": 0.51, "charge": -1.02, "hydrogen_bonds_accepted": 1}, {"atoms": "Si2–C1", "group": "CH₃", "length_ang": 1.869, "bond_order": 0.78, "charge": -0.92, "angle_from_the_leaving_atom": 96}, {"atoms": "Si2–O3", "group": "OH", "length_ang": 1.699, "bond_order": 0.67, "charge": -0.86, "hydrogen_bonds_accepted": 1, "angle_from_the_leaving_atom": 89}, {"atoms": "Si2–O4", "group": "OH", "length_ang": 1.694, "bond_order": 0.68, "charge": -0.87, "hydrogen_bonds_accepted": 1, "angle_from_the_leaving_atom": 90}, {"atoms": "Si2–O11", "group": "O(P)", "length_ang": 1.862, "bond_order": 0.45, "charge": -0.99, "hydrogen_bonds_accepted": 0, "angle_from_the_leaving_atom": 172}]}, {"point": "saddle 2", "what": "Between the two ends of its descents, Si2–O5 breaks and H24 moves from O10 to O5.", "unstable_mode_per_cm": "704i", "that_mode_mostly_changes": ["O5–H24", "O10–H24"], "free_energy_at_25_C_kJ_per_mol": {"ωB97M-V": 72.9, "PBE0-D3(BJ)": 69.2, "r²SCAN-D4": 65.8, "LC-ωPBE-D3(BJ)": 68.5, "ωB97M-V in C-PCM": 66.1}, "energy_without_thermal_terms_by_ωB97M-V_kJ_per_mol": 19.1, "centre": "Si2", "centre's_charge": 1.77, "centre's_neighbours": [{"atoms": "Si2–O5", "group": "O(Si), which leaves", "length_ang": 1.988, "bond_order": 0.36, "charge": -0.93, "hydrogen_bonds_accepted": 1}, {"atoms": "Si2–C1", "group": "CH₃", "length_ang": 1.866, "bond_order": 0.8, "charge": -0.91, "angle_from_the_leaving_atom": 88}, {"atoms": "Si2–O3", "group": "OH", "length_ang": 1.692, "bond_order": 0.68, "charge": -0.87, "hydrogen_bonds_accepted": 1, "angle_from_the_leaving_atom": 83}, {"atoms": "Si2–O4", "group": "OH", "length_ang": 1.744, "bond_order": 0.6, "charge": -0.9, "hydrogen_bonds_accepted": 1, "angle_from_the_leaving_atom": 173}, {"atoms": "Si2–O7", "group": "O(P)", "length_ang": 1.691, "bond_order": 0.64, "charge": -0.97, "hydrogen_bonds_accepted": 0, "angle_from_the_leaving_atom": 86}], "other_changing_bonds": [{"atoms": "O5–H24", "length_ang": 1.213, "bond_order": 0.4}, {"atoms": "O10–H24", "length_ang": 1.195, "bond_order": 0.43}]}, {"point": "the products' complex", "molecules": "SiCH₆PO₆⁻ + SiH₄O + 3 H₂O", "free_energy_at_25_C_kJ_per_mol": {"ωB97M-V": 10.2, "PBE0-D3(BJ)": 3.4, "r²SCAN-D4": 3.0, "LC-ωPBE-D3(BJ)": 7.8, "ωB97M-V in C-PCM": 6.0}, "energy_without_thermal_terms_by_ωB97M-V_kJ_per_mol": -46.4, "centre": "Si2", "centre's_charge": 1.84, "centre's_neighbours": [{"atoms": "Si2–O5", "group": "OH(Si), which leaves", "length_ang": 4.206, "bond_order": 0, "charge": -0.91, "hydrogen_bonds_accepted": 1}, {"atoms": "Si2–C1", "group": "CH₃", "length_ang": 1.844, "bond_order": 0.79, "charge": -0.94}, {"atoms": "Si2–O3", "group": "OH", "length_ang": 1.636, "bond_order": 0.78, "charge": -0.94, "hydrogen_bonds_accepted": 0}, {"atoms": "Si2–O4", "group": "OH", "length_ang": 1.639, "bond_order": 0.76, "charge": -0.94, "hydrogen_bonds_accepted": 0}, {"atoms": "Si2–O11", "group": "O(P)", "length_ang": 1.66, "bond_order": 0.67, "charge": -0.99, "hydrogen_bonds_accepted": 0}]}], "barrier": {"at_25_C_kJ_per_mol": {"ωB97M-V": 72.9, "PBE0-D3(BJ)": 71.5, "r²SCAN-D4": 68.8, "LC-ωPBE-D3(BJ)": 68.5, "ωB97M-V in C-PCM": 66.1}, "range_over_the_methods_kJ_per_mol": 6.8, "that_range_as_percent_of_ωB97M-V's_barrier": 9, "by_ωB97M-V_it_runs": "from the separate reactants to saddle 2", "its_parts_by_ωB97M-V_kJ_per_mol": {"energy_in_a_vacuum": -67.5, "the_continuum": 86.6, "zero_point_energy": -0.8, "thermal_enthalpy": -1.0, "minus_T_times_entropy": 55.5}, "the_same_rise_by_the_structures'_B3LYP-D4_kJ_per_mol": 75.2}, "rates": [{"celsius": 25, "barrier_by_ωB97M-V_kJ_per_mol": 72.9, "log10_of_the_rate_per_second_with_1_mol_per_L_of_etchant": {"ωB97M-V": 0.0, "PBE0-D3(BJ)": 0.3, "r²SCAN-D4": 0.7, "LC-ωPBE-D3(BJ)": 0.8, "ωB97M-V in C-PCM": 1.2}, "log10_of_the_dilute_rate_constant_from_the_separate_reactants_by_ωB97M-V_L_per_mol_s": 0.0}, {"celsius": 80, "barrier_by_ωB97M-V_kJ_per_mol": 83.4, "log10_of_the_rate_per_second_with_1_mol_per_L_of_etchant": {"ωB97M-V": 0.5, "PBE0-D3(BJ)": 1.1, "r²SCAN-D4": 1.6, "LC-ωPBE-D3(BJ)": 1.2, "ωB97M-V in C-PCM": 1.5}}, {"celsius": 160, "barrier_by_ωB97M-V_kJ_per_mol": 98.6, "log10_of_the_rate_per_second_with_1_mol_per_L_of_etchant": {"ωB97M-V": 1.1, "PBE0-D3(BJ)": 1.5, "r²SCAN-D4": 1.9, "LC-ωPBE-D3(BJ)": 1.6, "ωB97M-V in C-PCM": 1.9}}], "net_reaction": {"about": "That bond's reaction with the neutral reagent, between separate molecules in the continuum with no explicit water, each at 1 mol/L but for water, which is pure. Against eight measured equilibria, ωB97M-V's net reactions are 28 kJ/mol (109%) too favourable for the four in which HF replaces a borate's OH, and 6 (47%) off on average for the rest.", "smiles": "C[Si](O)(O)O[SiH3] + O=P(O)(O)O >> C[Si](O)(O)OP(=O)(O)O + O[SiH3]", "free_energy_at_25_C_kJ_per_mol": {"ωB97M-V": 5.0, "PBE0-D3(BJ)": 4.6, "r²SCAN-D4": 5.5, "LC-ωPBE-D3(BJ)": 4.6, "CCSD(T)": 5.8, "ωB97M-V in C-PCM": 3.8}, "energy_without_thermal_terms_by_ωB97M-V_kJ_per_mol": 1.0}, "other_saddles_or_held_points": {"about": "These are the structures' own B3LYP-D4 energies, with no thermal terms, above the reactants' complex. None is on the paths above.", "list": [{"between": ["the reactants' complex", "an adduct"], "is_a_saddle": true, "energy_kJ_per_mol": 87.1, "changing_bonds_ang": ["Si–O 1.87", "O–H 1.27", "O–H 1.44", "O–H 1.15", "O–H 1.06"]}, {"between": ["the products' complex", "an adduct"], "is_a_saddle": true, "energy_kJ_per_mol": 100.5, "changing_bonds_ang": ["Si–O 1.82", "O–H 1.54", "O–H 1.53", "O–H 1.03", "O–H 1.21", "O–H 1.03", "O–H 1.21"]}, {"between": ["the reactants' complex", "the products' complex"], "is_a_saddle": true, "energy_kJ_per_mol": 106.2, "changing_bonds_ang": ["Si–O 1.89", "O–H 1.52", "O–H 1.03", "O–H 1.22", "O–H 1.54", "O–H 1.20", "O–H 1.03"]}]}, "starts_in_the_search": 9533, "series": ["Si–OSiH₃, with OH or CH₃ on the centre, in which what changes is the number of CH₃ groups on the centre", "Si(OH)₂R–OSiH₃, in which what changes is the group R on the centre", "Si(CH₃)(OH)₂–OSiH₃ with each etchant"], "structures_ang": {"the separate cluster": ["C -0.397 -0.706 -1.971", "Si 0.187 -0.639 -0.228", "O 1.637 -1.423 -0.179", "O -0.876 -1.294 0.856", "O 0.368 0.902 0.288", "Si 0.000 2.008 1.450", "H -0.552 -1.749 -2.290", "H -1.351 -0.166 -2.078", "H 0.341 -0.245 -2.646", "H 2.095 -1.509 0.671", "H -1.137 -2.221 0.750", "H 0.542 1.575 2.761", "H 0.614 3.298 1.059", "H -1.471 2.168 1.558"], "the reactants' complex": ["C 1.251 -1.553 3.339", "Si 0.549 -0.799 1.814", "O 1.332 0.607 1.510", "O 0.642 -1.790 0.489", "O -1.059 -0.532 1.997", "Si -2.593 -0.670 1.434", "O 0.201 1.192 -3.406", "P 0.822 0.514 -2.115", "O 0.886 1.500 -0.964", "O 2.124 -0.128 -2.503", "O -0.280 -0.607 -1.771", "O -1.339 2.880 -0.328", "O -1.974 2.606 -2.958", "O 2.959 -2.047 -0.796", "H 0.716 -2.481 3.596", "H 2.316 -1.796 3.196", "H 1.169 -0.860 4.192", "H 2.736 -1.327 -1.446", "H -0.042 -1.121 -0.954", "H -2.668 -1.696 0.366", "H -3.040 0.635 0.887", "H -3.481 -1.053 2.557", "H 1.203 0.992 0.599", "H -0.645 1.723 -3.250", "H -0.514 2.350 -0.492", "H -1.887 2.323 0.245", "H -1.883 2.746 -1.979", "H -2.770 2.063 -3.066", "H 3.720 -1.713 -0.296", "H 1.548 -1.959 0.101"], "saddle 1": ["C -1.585 0.170 -1.493", "Si 0.175 -0.371 -1.236", "O 0.498 -1.687 -0.248", "O 1.388 0.788 -1.296", "O 0.555 -1.140 -2.703", "Si 0.103 -1.335 -4.258", "O -0.416 2.508 2.405", "P 0.487 1.611 1.616", "O 1.484 0.916 2.647", "O 1.395 2.512 0.656", "O -0.156 0.539 0.756", "O -2.049 -0.911 2.193", "O -2.298 1.306 3.953", "O 2.401 -1.356 1.684", "H -1.663 1.264 -1.402", "H -2.238 -0.269 -0.725", "H -1.968 -0.126 -2.481", "H 0.716 -2.478 -0.765", "H 1.933 0.750 -2.097", "H -1.164 -2.105 -4.356", "H -0.097 -0.024 -4.931", "H 1.169 -2.081 -4.973", "H 1.896 0.066 2.293", "H 1.557 2.001 -0.187", "H -1.381 -0.471 1.621", "H -2.225 -0.230 2.878", "H -1.901 1.147 4.822", "H -1.595 1.777 3.434", "H 1.731 -1.513 0.973", "H 3.247 -1.259 1.220"], "intermediate 1": ["C 0.275 -0.870 2.667", "Si 0.168 -0.219 0.918", "O -0.190 -1.282 -0.359", "O 0.573 1.397 0.610", "O -1.573 0.232 1.005", "Si -2.807 0.128 2.068", "O 4.020 -1.991 -0.022", "P 2.911 -1.123 -0.497", "O 3.537 0.118 -1.258", "O 1.996 -1.874 -1.567", "O 1.959 -0.612 0.595", "O -2.268 1.230 -1.470", "O 1.729 1.890 -1.814", "O -0.247 0.573 -3.211", "H -0.105 -0.122 3.382", "H 1.297 -1.141 2.964", "H -0.359 -1.766 2.769", "H -1.125 -1.308 -0.605", "H -0.196 1.977 0.710", "H -2.560 0.941 3.289", "H -4.036 0.640 1.408", "H -3.056 -1.274 2.497", "H 1.308 1.831 -0.921", "H 1.034 -1.765 -1.297", "H -2.064 0.880 -0.568", "H -3.120 0.833 -1.705", "H 2.855 0.823 -1.537", "H 1.065 1.454 -2.404", "H -0.998 0.757 -2.592", "H -0.022 -0.357 -3.054"], "saddle 2": ["C -2.662 -0.356 -0.862", "Si -1.075 0.148 -0.019", "O -0.906 0.151 1.664", "O -1.240 1.879 -0.160", "O -0.666 -1.788 0.177", "Si -1.196 -2.829 1.345", "O 0.360 0.250 -0.908", "P 1.709 -0.507 -1.201", "O 2.712 -0.052 -0.062", "O 1.389 -2.008 -1.028", "O 2.276 -0.113 -2.518", "O 2.108 2.686 -2.857", "O 1.724 -0.372 2.352", "O 0.898 3.491 -0.449", "H -3.302 0.505 -1.103", "H -2.418 -0.879 -1.801", "H -3.237 -1.061 -0.243", "H -1.061 1.027 2.050", "H -2.115 2.239 0.038", "H -0.336 -2.785 2.555", "H -1.150 -4.207 0.792", "H -2.589 -2.501 1.724", "H 2.377 -0.209 0.879", "H 0.359 -2.039 -0.422", "H 1.687 2.960 -2.010", "H 2.188 1.710 -2.782", "H 0.757 -0.241 2.200", "H 1.809 -1.282 2.675", "H 0.104 2.909 -0.310", "H 1.495 3.273 0.282"], "the products' complex": ["C 0.619 -2.695 -0.006", "Si -0.771 -1.484 0.038", "O -2.096 -2.058 0.809", "O -1.281 -1.068 -1.463", "O 2.111 1.477 -0.743", "Si 3.349 0.490 -0.264", "O -1.995 1.630 0.612", "P -0.662 1.273 1.407", "O -1.038 1.113 2.851", "O 0.434 2.253 1.074", "O -0.196 -0.144 0.832", "O -1.670 2.481 -1.860", "O -2.365 -1.180 3.342", "O 0.323 0.781 -2.640", "H 1.462 -2.301 -0.595", "H 0.292 -3.640 -0.469", "H 0.981 -2.916 1.011", "H -2.219 -1.806 1.764", "H -1.869 -0.322 3.243", "H 3.542 -0.539 -1.314", "H 4.609 1.263 -0.116", "H 3.033 -0.161 1.031", "H 0.719 0.744 -3.523", "H 1.470 1.809 -0.032", "H -2.468 2.306 -2.383", "H -0.971 1.903 -2.253", "H -1.852 -1.700 3.979", "H -0.685 -0.476 -1.985", "H 1.053 1.021 -2.011", "H -1.861 1.947 -0.336"]}, "run_times": ["search by a learned potential (OrbMol-v2) plus a model of solvation (30 atoms): 860 s on 32 vCPUs (AMD EPYC).", "convergence of saddles, with the descents to their ends, by B3LYP-D4 in C-PCM water, in PySCF, 7 runs (30 atoms): 254 to 1,300 s each on 16 vCPUs (AMD EPYC, Intel Xeon).", "relaxation of the lowest candidates by B3LYP-D4 in C-PCM water, in PySCF, 3 runs (30 atoms): 545 to 581 s each on 16 vCPUs (AMD EPYC).", "vibrations by B3LYP-D4 in C-PCM water, in PySCF, 5 runs (30 atoms): 643 to 936 s each on 32 vCPUs (AMD EPYC, Intel Xeon).", "search by a learned potential (OrbMol-v2) plus a model of solvation, 3 runs (14 to 16 atoms): 89 to 438 s each on 16 vCPUs (AMD EPYC, Intel Xeon).", "relaxation of the lowest candidates by B3LYP-D4 in C-PCM water, in PySCF, 4 runs (6 to 16 atoms): 17 to 199 s each on 4 vCPUs (AMD EPYC).", "vibrations by B3LYP-D4 in C-PCM water, in PySCF, 3 runs (6 to 14 atoms): 21 to 393 s each on 4 vCPUs (AMD EPYC).", "vibrations by B3LYP-D4 in C-PCM water, in PySCF, 2 runs (16 atoms): 161 to 207 s each on 16 vCPUs (AMD EPYC).", "search by a learned potential (OrbMol-v2) plus a model of solvation, 2 runs (6 to 8 atoms): 18 to 161 s each on 4 vCPUs (AMD EPYC).", "relaxation of the lowest candidates by B3LYP-D4 in C-PCM water, in PySCF (16 atoms): 241 s on 8 vCPUs (AMD EPYC).", "def2-TZVPD single points in PySCF, in four functionals in SMD water, and in ωB97M-V also in C-PCM and a vacuum, 5 runs (30 atoms): 716 to 927 s each on 8 vCPUs (AMD EPYC, Intel Xeon).", "def2-TZVPD single points in PySCF, in four functionals in SMD water, and in ωB97M-V also in C-PCM and a vacuum, 5 runs (6 to 16 atoms): 39 to 360 s each on 4 vCPUs (AMD EPYC)."]}